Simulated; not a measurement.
{"formula": "CoTiF6", "space_group": "R-3", "property": "a calculation that gave no result", "of": {"calculation": "a core-hole calculation", "settings": {"element": "Co", "functional": "hse06"}}, "method": {"name": "a core-hole calculation in HSE06, for the crystal as relaxed in r²SCAN+U (U = 2.3 eV on Co and 1.4 eV on Ti)", "program": "dft"}, "notes": ["The remaining notes are on the crystal's structure and ground state.", "In our tests on five chlorides and bromides, the gap in r²SCAN with a U was up to 1.5 eV too narrow. We have tested no fluoride, whose gap may be several eV too narrow.", "r²SCAN+U can choose the wrong magnetic order, or give one to a crystal that really has none."], "structure": {"cell": {"a": 5.193, "c": 13.442}, "sites": [["Co", "3a", 0, 0, 0], ["Ti", "3b", 0, 0, 0.5], ["F", "18f", 0.0161, 0.4011, 0.2472]], "relaxed_in": "r²SCAN+U (U = 2.3 eV on Co and 1.4 eV on Ti)", "starting_structure": "a calculated one, made by putting other elements into a structure from the Materials Project or the Crystallography Open Database and relaxing it with the learned potential PET-OMat"}, "ground_state": {"method": "r²SCAN+U", "program": "dft", "energy_above_hull_meV_per_atom": 0, "magnetic_order": "antiferromagnetic"}, "notes_on_the_results": {"notes": ["The electrons did not reach self-consistency."]}, "run_times": {"this_calculation": ["HSE06 single point (16 atoms, 36 k-points, spin-polarised): 4.2 min on 16 vCPUs (AMD EPYC).", "PBEsol+U DFPT permittivity and Born charges with their ground state (16 atoms, 60 k-points, further k-points of its own for the field's response, spin-polarised): 98 s on 16 vCPUs (AMD EPYC).", "pydefect, image-charge correction: 2 s on 4 vCPUs (AMD EPYC).", "HSE06 ΔSCF core-level binding energy from a ground state and a core-hole run, with its SCF unconverged (64 atoms, 9 k-points, spin-polarised): 15 min on 32 vCPUs (AMD EPYC).", "Together these used 9.4 vCPU-hours."]}}